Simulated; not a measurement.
{"formula": "InCr(BO3)2", "space_group": "R-3", "property": "infrared spectrum", "method": {"name": "r²SCAN+U (U = 1 eV on Cr), from the harmonic vibrations at Γ and the Born charges, with those charges from Berry phases, and with the electronic permittivity in HSE06", "program": "dft", "known_error": "In our tests of r²SCAN on 200 measured infrared and Raman lines of 41 crystals, half of the frequencies were within 1.6% and nine in ten within 7%, soft ones worst, but no intensity was compared with a measurement; none of those tests was on a magnet."}, "notes": ["In our tests HSE06's electronic permittivity was 5% below the measured one in MnO, and 7 to 25% below PBEsol+U's in four oxides.", "By symmetry, the optical modes are 4Ag + 4Eg, seen in Raman spectra alone; and 5Au + 5Eu, seen in infrared spectra alone.", "Only a few kinds of bond are examined in naming a mode's motion, so it may also stretch others.", "The lines are at their harmonic, transverse frequencies. Stability away from Γ wasn't calculated. Intensities are areas, averaged over directions and for a mole of the formula as it's written. A relative one has the largest as 100, and is null where symmetry forbids the line. Brackets give the direction of the field that is absorbed. Only the main shares of the kinetic energy are given.", "The remaining notes are on the crystal's structure and ground state.", "In our tests on oxides, the gap in r²SCAN with a U missed measured ones by 0.5 eV on average, and was about as often too wide as too narrow.", "r²SCAN+U can choose the wrong magnetic order, or give one to a crystal that really has none."], "caution": "The crystal's structure or ground state is in some doubt; see the notes after the results.", "values": {"infrared_active_lines": 10, "strongest_line_cm-1": 1234, "its_intensity_km_per_mol": 5723, "total_intensity_km_per_mol": 8971, "highest_polar_longitudinal_frequency_cm-1": 1398, "lines": [{"frequency_cm-1": 188, "symmetry": "Eu (⊥ c)", "relative_intensity": 4, "raman_active": false, "kinetic_energy": "In 46%, O 39%"}, {"frequency_cm-1": 211, "symmetry": "Au (∥ c)", "relative_intensity": 5, "raman_active": false, "kinetic_energy": "O 49%, In 46%"}, {"frequency_cm-1": 265, "symmetry": "Eg", "relative_intensity": null, "raman_active": true, "kinetic_energy": "O 88%", "motion": "shifts BO₃ groups"}, {"frequency_cm-1": 281, "symmetry": "Eu (⊥ c)", "relative_intensity": 0, "raman_active": false, "kinetic_energy": "O 66%, Cr 22%", "motion": "turns BO₃ groups"}, {"frequency_cm-1": 336, "symmetry": "Ag", "relative_intensity": null, "raman_active": true, "kinetic_energy": "O 85%", "motion": "shifts BO₃ groups"}, {"frequency_cm-1": 338, "symmetry": "Au (∥ c)", "relative_intensity": 0, "raman_active": false, "kinetic_energy": "Cr 55%, O 32%"}, {"frequency_cm-1": 408, "symmetry": "Eg", "relative_intensity": null, "raman_active": true, "kinetic_energy": "O 94%", "motion": "turns BO₃ groups"}, {"frequency_cm-1": 427, "symmetry": "Eu (⊥ c)", "relative_intensity": 24, "raman_active": false, "kinetic_energy": "Cr 47%, O 43%", "motion": "stretches Cr–O"}, {"frequency_cm-1": 444, "symmetry": "Au (∥ c)", "relative_intensity": 5, "raman_active": false, "kinetic_energy": "O 57%, Cr 25%, B 17%", "motion": "stretches Cr–O"}, {"frequency_cm-1": 496, "symmetry": "Ag", "relative_intensity": null, "raman_active": true, "kinetic_energy": "O 73%, B 27%", "motion": "turns BO₃ groups"}, {"frequency_cm-1": 657, "symmetry": "Eg", "relative_intensity": null, "raman_active": true, "kinetic_energy": "O 93%", "motion": "bends BO₃ groups"}, {"frequency_cm-1": 670, "symmetry": "Eu (⊥ c)", "relative_intensity": 6, "raman_active": false, "kinetic_energy": "O 91%", "motion": "bends BO₃ groups"}, {"frequency_cm-1": 717, "symmetry": "Au (∥ c)", "relative_intensity": 12, "raman_active": false, "kinetic_energy": "B 71%, O 29%", "motion": "bends BO₃ groups"}, {"frequency_cm-1": 745, "symmetry": "Ag", "relative_intensity": null, "raman_active": true, "kinetic_energy": "B 58%, O 42%", "motion": "bends BO₃ groups"}, {"frequency_cm-1": 941, "symmetry": "Ag", "relative_intensity": null, "raman_active": true, "kinetic_energy": "O 100%", "motion": "stretches B–O symmetrically"}, {"frequency_cm-1": 950, "symmetry": "Au (∥ c)", "relative_intensity": 0, "raman_active": false, "kinetic_energy": "O 100%", "motion": "stretches B–O symmetrically"}, {"frequency_cm-1": 1234, "symmetry": "Eu (⊥ c)", "relative_intensity": 100, "raman_active": false, "kinetic_energy": "B 74%, O 26%", "motion": "stretches B–O antisymmetrically"}, {"frequency_cm-1": 1253, "symmetry": "Eg", "relative_intensity": null, "raman_active": true, "kinetic_energy": "B 75%, O 25%", "motion": "stretches B–O antisymmetrically"}]}, "structure": {"cell": {"a": 4.711, "c": 14.91}, "sites": [["In", "3a", 0, 0, 0], ["Cr", "3b", 0, 0, 0.5], ["B", "6c", 0, 0, 0.2443], ["O", "18f", 0.0196, 0.3012, 0.2458]], "relaxed_in": "r²SCAN+U (U = 1 eV on Cr)", "starting_structure": "a calculated one, made by putting other elements into a structure from the Materials Project or the Crystallography Open Database and relaxing it with the learned potential PET-OMat"}, "ground_state": {"method": "r²SCAN+U", "program": "dft", "energy_above_hull_meV_per_atom": 0, "magnetic_order": "ferromagnetic", "kind_of_order_is_decided_in_this_method": false}, "notes_on_the_results": {"notes": ["The Born charges, as means over directions and each element's atoms, are 3.62 for In, 3.31 for Cr, 2.30 for B and −1.92 for O. A line's dipole needn't follow from the mean Born charges, since their principal values run from 0.83 to 3.04 for B and from −2.73 to −1.07 for O.", "The remaining notes are on the crystal's structure and ground state.", "The magnetic order is undecided, since the lowest states are too close to rank with confidence.", "The gap depends on the order: in r²SCAN+U and on the same k-points, another state, with opposed spins and no net moment, has a gap that is 0.18 eV wider."]}, "run_times": {"this_property": ["r²SCAN+U finite-difference Γ-point phonons with their ground state (10 atoms, 100 k-points, spin-polarised): 22 s on 16 vCPUs (AMD EPYC).", "r²SCAN+U single point with Berry-phase polarisation, 11 runs (10 atoms, 5×5×5 k-mesh, spin-polarised): 9 to 32 s each on 4 vCPUs (Intel Xeon), summing to 5.1 min.", "HSE06 single point (10 atoms, 25 k-points, spin-polarised): 4 s on 16 vCPUs (AMD EPYC).", "HSE06 DFPT permittivity and Born charges with their ground state (10 atoms, 25 k-points, further k-points of its own for the field's response, spin-polarised): 35 s on 16 vCPUs (Intel Xeon).", "Together these used 37 vCPU-minutes."]}}